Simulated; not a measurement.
{"formula": "Fr2AgFeF6", "space_group": "Fm-3m", "property": "effective masses", "method": {"name": "r²SCAN+U without spin–orbit coupling or phonons, as the bare bands' conductivity masses, averaged over each edge's carriers at 300 K", "program": "The DFT code and BoltzTraP2 26.3.1", "known_error": "We have no test on magnets or on bands as narrow as its electrons', whose masses depend strongly on the functional and the U, and whose real carriers often hop as small polarons."}, "notes": ["The distance to the next band is the least at one k-point, among the states within 0.1 eV of the edge.", "The masses are averaged over magnetic domains.", "Spin–orbit coupling on its heavy atoms can change the masses markedly.", "The moments are held in their order, which a real crystal may have lost at 300 K. Another order, even of nearly the same energy, can halve or double a heavy mass.", "Values are capped at 50 mₑ. A heavier mass is only rough, and the interpolation's noise can make it far too light.", "These masses can depend strongly on the U, and with the same U two codes differed by a quarter in one of our tests. Real carriers in such a crystal may hop as small polarons, which are left out.", "The remaining notes are on the crystal's structure and ground state.", "Nearly all the compounds of Fr from which the hull is built are copies of like elements' compounds, so a missing competing phase is likelier than usual.", "In our tests on five chlorides and bromides, the gap in r²SCAN with a U was up to 1.5 eV too narrow. We have tested no fluoride, whose gap may be several eV too narrow.", "r²SCAN+U can choose the wrong magnetic order, or give one to a crystal that really has none."], "caution": "Some of these results are doubtful; see the notes after them.", "structure": {"cell": {"a": 8.948}, "sites": [["Fr", "8c", 0.25, 0.25, 0.25], ["Ag", "4a", 0, 0, 0], ["Fe", "4b", 0.5, 0.5, 0.5], ["F", "24e", 0.281, 0, 0]], "relaxed_in": "r²SCAN+U (U = 2.5 eV on Fe)", "starting_structure": "a guess, made by putting other elements into another crystal's structure, with its cell estimated from like compounds, by learned potentials and a fit to DFT's volumes"}, "values": {"electron_mass_mₑ": "over 50", "electron_density_of_states_mass_mₑ": "over 50", "distance_to_the_next_conduction_band_of_its_spin_eV": 0.0, "hole_mass_mₑ": 1.6, "hole_density_of_states_mass_mₑ": 2.9, "effective_density_of_valence_states_at_300_K_per_cm3": 1.2e+20, "distance_to_the_next_valence_band_of_its_spin_eV": 0.2}, "ground_state": {"method": "r²SCAN+U", "program": "dft", "energy_above_hull_meV_per_atom": 0, "magnetic_order": "antiferromagnetic"}, "notes_on_the_results": {"notes": ["Electrons: 370 mₑ in all directions. Their density-of-states mass, with all bands and valleys, is 59 mₑ. Two bands of one spin meet at the edge, to within 5 meV.", "The magnetic cell is twice as large as the crystal's primitive cell. That folds the bands, so the next band can be the same one, brought from another wavevector.", "A check of the slopes at some points suggests that the interpolation makes the electrons about 12% too heavy."]}, "run_times": {"this_property": ["r²SCAN+U single point with band energies, 6 runs (20 atoms, 108 k-points, spin-polarised): from 18 s (bands at 2 k-points) to 4.0 min (bands at 320 k-points) on 16 vCPUs, summing to 9.9 min.", "BoltzTraP2, band interpolation and Boltzmann transport (20 atoms, 16 bands, 191 irreducible k-points): 5 s on 4 vCPUs (Intel Xeon).", "Together these used 2.7 vCPU-hours."]}}